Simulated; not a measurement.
{"material": "OsB₂ on β-Ga₂O₃(001)", "family": "contacts to zinc oxide and gallium oxide", "design": {"semiconductor": "beta-Ga2O3", "face": "(001)", "contact": "OsB2"}, "name": "OsB₂ on β-Ga₂O₃(001)", "semiconductor": "beta-Ga2O3", "semiconductor_face": "(001)", "contact": "OsB2", "contact_structure": "relaxed from COD 1510804", "contact_space_group": "Pmmn", "spin": "none, so any magnetic order is left out", "terminating_element": null, "segregated_element": null, "method": "Periodic cells of alternating semiconductor and contact, each with two interfaces and its own orientation of the contact, which takes the strain. The learned potential PET-MAD chose each cell's endings and arrangement. The DFT code then relaxed all but the semiconductor's middle in r²SCAN (PAW, 480 eV). A barrier joins r²SCAN's Fermi level to the bulk's HSE06 band edges through the electrostatic potential in that middle. It and the interface energy are means of the cell's two interfaces. The interface energy is against the bulk semiconductor and the strained contact, whose strain energy is the learned potential's, at the chemical potentials given, which are in the middle of any range that is left free, and against the pure element for any added atoms. That with no reservoir has each cell at the potentials that favour it least, of those that the two crystals allow. A relaxation has settled once its forces are under 0.12 eV/Å and the next step promises under 0.03 eV, or once they are under 0.35 eV/Å and two steps have gained under 0.03 eV.", "check_against_measurements": {"summary": "This method failed its comparison with measurements on such contacts. Against published electron barriers of 28 contacts on ZnO and β-Ga₂O₃, it was 0.57 eV off (root mean square), and 0.28 eV too low on average. The difference between two contacts was 0.75 eV off, which is worse than the 0.25 eV of predicting none, as it makes barriers vary with the metal far more than measured ones do. Compounds and interface energies are unchecked. That comparison came before the search was made to favour stoichiometric faces, and a rerun of most of its cases was still worse than predicting none. The calculated gaps of ZnO and β-Ga₂O₃ are only 2.50 and 4.19 eV, against a measured 3.35 (as quoted in Allen's thesis, University of Canterbury, 2008) and 4.88 (as quoted by Mock et al., Physical Review B 96, 245205, 2017), so hole barriers are probably too low. So these values are this method's, and aren't known to be a real contact's.", "properties": {}}, "notes": ["every interface is clean and at 0 K; the search lets the outer 3 to 4 Å of each crystal mix, which for a reactive metal can take up most or all of the contact, as that may be only 11 Å thick", "the search is short and can miss the lowest arrangement, and the barriers have no image lowering or band bending", "the k-mesh is shifted to leave out the zone's centre, so states at a band's very edge aren't sampled; a negative barrier means that the Fermi level lies in the band, and its size is rough", "in choosing the cells, any more or less O than a stoichiometric face has was priced at whichever end of the semiconductor's range of chemical potentials favours it least"], "caution": "Some of these results are doubtful; see the notes after them.", "electron_barrier_eV": 0.75, "hole_barrier_eV": 3.43, "hse06_band_gap_eV": 4.19, "interface_energy_J_per_m2": 1.26, "interface_energy_with_no_reservoir_J_per_m2": 1.26, "values_are": "means over the cells", "cells_without_a_result": 0, "barrier_standard_error_eV": 0.19, "barrier_standard_error_is": "from the 0.27 eV by which such a contact's cells usually scatter", "chemical_potentials_against_the_elements_eV": {"Ga": -2.61, "O": -1.74, "Os": -0.35, "B": -0.17}, "cells": [{"contact_face": "(011)", "contact_strains_percent": [5.7, -1.3], "area_angstrom2": 74.5, "formula": "B64Ga64O96Os32", "electron_barrier_eV": 0.69, "hole_barrier_eV": 3.5, "interface_energy_J_per_m2": 1.1, "k_mesh": [4, 2, 1], "largest_force_eV_per_angstrom": 0.097, "relaxation_settled": true, "thickest_mixed_layer_angstrom": 0.0, "contact_atoms": 96, "contact_atoms_over_3.6_angstrom_from_the_semiconductors": 58, "structure_from_the_learned_potential": {"lattice_angstrom": [[-6.077, 0.0, 0.0], [0.0, -12.256, 0.0], [1.514, -5.05, 35.424]], "species": ["B", "B", "B", "B", "B", "B", "B", "B", "B", "B", "B", "B", "Os", "Os", "Os", "Os", "Os", "Os", "Os", "Os", "B", "B", "B", "B", "B", "B", "B", "B", "O", "O", "O", "O", "Ga", "Ga", "Ga", "Ga", "O", "O", "O", "O", "Ga", "Ga", "Ga", "Ga", "O", "O", "O", "O", "O", "O", "O", "O", "Ga", "Ga", "Ga", "Ga", "O", "O", "O", "O", "Ga", "Ga", "Ga", "Ga", "O", "O", "O", "O", "O", "O", "O", "O", "Ga", "Ga", "Ga", "Ga", "O", "O", "O", "O", "Ga", "Ga", "Ga", "Ga", "O", "O", "O", "O", "O", "O", "O", "O", "Ga", "Ga", "Ga", "Ga", "O", "O", "O", "O", "Ga", "Ga", "Ga", "Ga", "O", "O", "O", "O", "O", "O", "O", "O", "Ga", "Ga", "Ga", "Ga", "O", "O", "O", "O", "Ga", "Ga", "Ga", "Ga", "O", "O", "O", "O", "O", "O", "O", "O", "Ga", "Ga", "Ga", "Ga", "O", "O", "O", "O", "Ga", "Ga", "Ga", "Ga", "O", "O", "O", "O", "O", "O", "O", "O", "Ga", "Ga", "Ga", "Ga", "O", "O", "O", "O", "Ga", "Ga", "Ga", "Ga", "O", "O", "O", "O", "O", "O", "O", "O", "Ga", "Ga", "Ga", "Ga", "O", "O", "O", "O", "Ga", "Ga", "Ga", "Ga", "O", "O", "O", "O", "B", "B", "B", "B", "B", "B", "B", "B", "Os", "Os", "Os", "Os", "Os", "Os", "Os", "Os", "B", "B", "B", "B", "B", "B", "B", "B", "B", "B", "B", "B", "B", "B", "B", "B", "Os", "Os", "Os", "Os", "Os", "Os", "Os", "Os", "B", "B", "B", "B", "B", "B", "B", "B", "B", "B", "B", "B", "B", "B", "B", "B", "Os", "Os", "Os", "Os", "Os", "Os", "Os", "Os", "B", "B", "B", "B"], "cartesian_positions_angstrom": [[-0.729, -2.833, -14.952], [-3.768, -2.833, -14.952], [-0.773, -8.961, -14.951], [-3.812, -8.961, -14.951], [-5.272, -1.773, -14.397], [-2.234, -1.773, -14.397], [-2.309, -7.9, -14.395], [-5.347, -7.9, -14.395], [-0.68, -4.265, -13.634], [-3.718, -4.265, -13.634], [-0.823, -10.395, -13.632], [-3.861, -10.395, -13.632], [-2.36, -11.958, -13.483], [-5.398, -11.958, -13.483], [-5.219, -5.828, -13.482], [-2.181, -5.828, -13.482], [-0.848, -8.379, -12.845], [-3.887, -8.379, -12.845], [-0.657, -2.248, -12.844], [-3.695, -2.248, -12.844], [-5.232, -3.792, -12.746], [-2.193, -3.792, -12.746], [-2.348, -9.923, -12.746], [-5.387, -9.923, -12.746], [-0.518, -6.276, -11.899], [-3.556, -6.276, -11.899], [-1.001, -0.163, -11.894], [-4.039, -0.162, -11.894], [-0.331, -5.886, -10.632], [-1.191, -12.016, -10.632], [-3.369, -5.886, -10.632], [-4.229, -12.016, -10.631], [-1.254, -8.841, -10.31], [-4.292, -8.841, -10.31], [-0.269, -2.714, -10.308], [-3.308, -2.714, -10.309], [-1.788, -3.732, -9.813], [-4.827, -3.732, -9.813], [-5.811, -9.86, -9.814], [-2.773, -9.861, -9.814], [-1.723, -5.584, -9.373], [-4.761, -5.584, -9.374], [-5.879, -11.71, -9.372], [-2.841, -11.711, -9.371], [-4.593, -7.531, -8.894], [-1.554, -7.532, -8.894], [-3.006, -1.404, -8.893], [-6.046, -1.404, -8.892], [-4.456, -11.624, -8.067], [-3.143, -5.497, -8.067], [-0.105, -5.497, -8.067], [-1.417, -11.624, -8.067], [-0.049, -7.432, -7.445], [-1.474, -1.305, -7.445], [-4.512, -1.305, -7.445], [-3.087, -7.432, -7.446], [-3.054, -9.321, -7.112], [-0.016, -9.321, -7.113], [-4.543, -3.194, -7.112], [-1.505, -3.194, -7.112], [-4.572, -10.278, -6.766], [-3.026, -4.15, -6.767], [-1.533, -10.278, -6.766], [0.012, -4.151, -6.767], [-4.598, -7.074, -6.285], [-3.0, -0.945, -6.284], [-1.56, -7.074, -6.285], [0.039, -0.946, -6.285], [-4.561, -10.784, -5.024], [-3.036, -4.656, -5.024], [-1.523, -10.784, -5.024], [0.003, -4.656, -5.024], [-4.557, -7.505, -4.484], [-3.038, -1.377, -4.484], [-1.519, -7.505, -4.484], [0.0, -1.377, -4.484], [-4.557, -2.371, -4.196], [-3.038, -8.498, -4.196], [-1.519, -2.371, -4.196], [0.0, -8.498, -4.196], [-4.557, -4.28, -3.866], [-3.038, -10.408, -3.866], [-1.519, -4.28, -3.866], [0.0, -10.408, -3.866], [-4.557, -6.171, -3.178], [-3.038, -0.043, -3.178], [-1.519, -6.171, -3.178], [0.0, -0.043, -3.178], [-4.557, -10.242, -2.462], [-3.038, -4.115, -2.462], [-1.519, -10.242, -2.462], [0.0, -4.115, -2.462], [-4.557, -12.133, -1.775], [-3.038, -6.005, -1.775], [-1.519, -12.133, -1.775], [0.0, -6.005, -1.775], [-4.557, -1.787, -1.445], [-3.038, -7.915, -1.445], [-1.519, -1.787, -1.445], [0.0, -7.915, -1.445], [-4.557, -8.908, -1.156], [-3.038, -2.78, -1.156], [-1.519, -8.908, -1.156], [0.0, -2.78, -1.156], [-4.557, -5.652, -0.616], [-3.038, -11.78, -0.616], [-1.519, -5.652, -0.616], [0.0, -11.78, -0.616], [-4.557, -9.376, 0.616], [-3.038, -3.248, 0.616], [-1.519, -9.376, 0.616], [0.0, -3.248, 0.616], [-4.557, -6.119, 1.156], [-3.038, -12.247, 1.156], [-1.519, -6.119, 1.156], [0.0, -12.247, 1.156], [-4.557, -0.985, 1.445], [-3.038, -7.113, 1.445], [-1.519, -0.985, 1.445], [0.0, -7.113, 1.445], [-4.557, -2.894, 1.775], [-3.038, -9.022, 1.775], [-1.519, -2.894, 1.775], [0.0, -9.022, 1.775], [-4.557, -4.785, 2.462], [-3.038, -10.913, 2.462], [-1.519, -4.785, 2.462], [0.0, -10.913, 2.462], [-4.557, -8.857, 3.178], [-3.038, -2.729, 3.178], [-1.519, -8.857, 3.178], [0.0, -2.729, 3.178], [-4.557, -10.747, 3.866], [-3.038, -4.619, 3.866], [-1.519, -10.747, 3.866], [0.0, -4.619, 3.866], [-4.557, -0.401, 4.196], [-3.038, -6.529, 4.196], [-1.519, -0.401, 4.196], [0.0, -6.529, 4.196], [-4.557, -7.522, 4.484], [-3.038, -1.394, 4.484], [-1.519, -7.522, 4.484], [0.0, -1.394, 4.484], [-4.56, -4.243, 5.024], [-3.035, -10.37, 5.024], [-1.522, -4.243, 5.025], [0.003, -10.37, 5.024], [-4.596, -7.952, 6.286], [-2.999, -1.824, 6.285], [-1.558, -7.952, 6.286], [0.04, -1.824, 6.285], [-4.567, -4.751, 6.766], [-3.024, -10.877, 6.766], [-1.529, -4.75, 6.766], [-6.062, -10.877, 6.767], [-4.541, -11.834, 7.112], [-1.503, -11.834, 7.113], [-3.05, -5.707, 7.115], [-0.012, -5.707, 7.115], [-4.51, -1.467, 7.446], [-1.472, -1.466, 7.446], [-0.046, -7.596, 7.447], [-3.084, -7.596, 7.448], [-3.138, -9.532, 8.066], [-4.456, -3.404, 8.066], [-1.417, -3.404, 8.066], [-0.1, -9.531, 8.067], [-3.005, -1.368, 8.893], [-6.045, -1.37, 8.893], [-1.549, -7.498, 8.896], [-4.589, -7.497, 8.896], [-2.841, -3.318, 9.369], [-5.879, -3.318, 9.37], [-4.753, -9.446, 9.373], [-1.715, -9.447, 9.372], [-1.78, -11.297, 9.817], [-4.819, -11.296, 9.818], [-5.812, -5.167, 9.82], [-2.773, -5.166, 9.82], [-3.299, -0.057, 10.309], [-0.261, -0.058, 10.309], [-1.255, -6.184, 10.309], [-4.293, -6.184, 10.31], [-4.233, -3.012, 10.628], [-1.195, -3.011, 10.628], [-0.32, -9.144, 10.63], [-3.358, -9.144, 10.631], [-4.055, -2.606, 11.89], [-1.016, -2.606, 11.89], [-0.501, -8.747, 11.895], [-3.539, -8.747, 11.895], [-5.383, -5.108, 12.755], [-5.234, -11.237, 12.756], [-2.196, -11.237, 12.756], [-2.345, -5.108, 12.755], [-3.698, -0.528, 12.847], [-0.659, -0.528, 12.847], [-0.845, -6.655, 12.848], [-3.883, -6.655, 12.848], [-5.222, -9.202, 13.488], [-2.184, -9.202, 13.488], [-5.39, -3.074, 13.489], [-2.351, -3.074, 13.489], [-3.856, -4.634, 13.64], [-0.817, -4.634, 13.64], [-0.682, -10.763, 13.643], [-3.721, -10.763, 13.643], [-5.344, -7.128, 14.399], [-2.306, -7.128, 14.399], [-5.273, -1.0, 14.401], [-2.235, -1.0, 14.401], [-3.77, -12.194, 14.954], [-0.732, -12.194, 14.954], [-0.773, -6.066, 14.954], [-3.811, -6.066, 14.954], [-5.284, -8.528, 15.619], [-5.335, -2.4, 15.62], [-2.245, -8.528, 15.619], [-2.297, -2.4, 15.62], [-3.84, -3.988, 15.908], [-3.74, -10.117, 15.909], [-0.802, -3.988, 15.908], [-0.702, -10.117, 15.909], [-5.311, -6.527, 16.494], [-5.309, -0.399, 16.495], [-2.272, -6.527, 16.494], [-2.27, -0.399, 16.495], [-3.782, -8.114, 16.747], [-3.799, -1.986, 16.747], [-0.744, -8.114, 16.747], [-0.761, -1.986, 16.747], [-5.35, -4.44, 17.444], [-5.271, -10.568, 17.445], [-2.312, -4.44, 17.444], [-2.233, -10.568, 17.445], [-3.832, -3.382, 17.981], [-3.753, -9.509, 17.982], [-0.794, -3.382, 17.981], [-0.715, -9.509, 17.982], [-5.322, -5.834, 18.686], [-5.305, -11.963, 18.686], [-2.283, -5.834, 18.686], [-2.266, -11.963, 18.686], [-3.796, -1.296, 18.933], [-3.791, -7.423, 18.932], [-0.758, -1.296, 18.933], [-0.753, -7.423, 18.932], [-5.362, -3.833, 19.515], [-5.263, -9.961, 19.516], [-2.323, -3.833, 19.515], [-2.225, -9.961, 19.516], [-3.819, -5.42, 19.812], [-3.767, -11.549, 19.812], [-0.781, -5.42, 19.812], [-0.729, -11.549, 19.812]]}, "structure_relaxed_in_r2scan": {"lattice_angstrom": [[-6.077, 0.0, 0.0], [0.0, -12.256, 0.0], [1.385, -5.157, 35.408]], "species": ["B", "B", "B", "B", "B", "B", "B", "B", "B", "B", "B", "B", "Os", "Os", "Os", "Os", "Os", "Os", "Os", "Os", "B", "B", "B", "B", "B", "B", "B", "B", "O", "O", "O", "O", "Ga", "Ga", "Ga", "Ga", "O", "O", "O", "O", "Ga", "Ga", "Ga", "Ga", "O", "O", "O", "O", "O", "O", "O", "O", "Ga", "Ga", "Ga", "Ga", "O", "O", "O", "O", "Ga", "Ga", "Ga", "Ga", "O", "O", "O", "O", "O", "O", "O", "O", "Ga", "Ga", "Ga", "Ga", "O", "O", "O", "O", "Ga", "Ga", "Ga", "Ga", "O", "O", "O", "O", "O", "O", "O", "O", "Ga", "Ga", "Ga", "Ga", "O", "O", "O", "O", "Ga", "Ga", "Ga", "Ga", "O", "O", "O", "O", "O", "O", "O", "O", "Ga", "Ga", "Ga", "Ga", "O", "O", "O", "O", "Ga", "Ga", "Ga", "Ga", "O", "O", "O", "O", "O", "O", "O", "O", "Ga", "Ga", "Ga", "Ga", "O", "O", "O", "O", "Ga", "Ga", "Ga", "Ga", "O", "O", "O", "O", "O", "O", "O", "O", "Ga", "Ga", "Ga", "Ga", "O", "O", "O", "O", "Ga", "Ga", "Ga", "Ga", "O", "O", "O", "O", "O", "O", "O", "O", "Ga", "Ga", "Ga", "Ga", "O", "O", "O", "O", "Ga", "Ga", "Ga", "Ga", "O", "O", "O", "O", "B", "B", "B", "B", "B", "B", "B", "B", "Os", "Os", "Os", "Os", "Os", "Os", "Os", "Os", "B", "B", "B", "B", "B", "B", "B", "B", "B", "B", "B", "B", "B", "B", "B", "B", "Os", "Os", "Os", "Os", "Os", "Os", "Os", "Os", "B", "B", "B", "B", "B", "B", "B", "B", "B", "B", "B", "B", "B", "B", "B", "B", "Os", "Os", "Os", "Os", "Os", "Os", "Os", "Os", "B", "B", "B", "B"], "cartesian_positions_angstrom": [[-0.528, -2.779, -14.949], [-3.567, -2.779, -14.949], [-0.551, -8.907, -14.948], [-3.589, -8.907, -14.948], [-5.087, -1.716, -14.404], [-2.048, -1.716, -14.404], [-2.099, -7.846, -14.386], [-5.138, -7.846, -14.386], [-0.499, -4.217, -13.576], [-3.538, -4.217, -13.576], [-0.559, -10.386, -13.546], [-3.598, -10.386, -13.546], [-2.057, -11.865, -13.602], [-5.096, -11.865, -13.602], [-5.041, -5.748, -13.506], [-2.003, -5.748, -13.506], [-0.654, -8.307, -12.852], [-3.692, -8.307, -12.852], [-0.486, -2.153, -12.828], [-3.524, -2.153, -12.828], [-5.053, -3.702, -12.741], [-2.014, -3.702, -12.741], [-2.102, -9.844, -12.767], [-5.141, -9.844, -12.767], [-0.366, -6.24, -11.923], [-3.404, -6.24, -11.923], [-1.474, -0.406, -11.775], [-4.512, -0.406, -11.775], [-0.242, -5.874, -10.632], [-1.481, -12.17, -10.542], [-3.28, -5.874, -10.632], [-4.519, -12.17, -10.542], [-1.405, -8.862, -10.352], [-4.443, -8.862, -10.352], [-0.206, -2.71, -10.3], [-3.244, -2.71, -10.3], [-1.724, -3.722, -9.825], [-4.763, -3.722, -9.825], [-5.969, -9.904, -9.853], [-2.931, -9.904, -9.853], [-1.695, -5.585, -9.407], [-4.733, -5.585, -9.407], [-6.052, -11.726, -9.341], [-3.014, -11.726, -9.341], [-4.635, -7.54, -8.893], [-1.596, -7.54, -8.893], [-3.072, -1.42, -8.825], [-6.11, -1.42, -8.824], [-4.553, -11.617, -8.048], [-3.141, -5.493, -8.08], [-0.103, -5.494, -8.08], [-1.515, -11.617, -8.048], [-0.06, -7.424, -7.47], [-1.526, -1.311, -7.434], [-4.565, -1.311, -7.434], [-3.098, -7.424, -7.47], [-3.078, -9.31, -7.098], [-0.04, -9.31, -7.098], [-4.576, -3.198, -7.07], [-1.537, -3.198, -7.07], [-4.596, -10.266, -6.766], [-3.057, -4.165, -6.772], [-1.557, -10.266, -6.766], [-0.019, -4.166, -6.772], [-4.604, -7.076, -6.282], [-3.042, -0.939, -6.264], [-1.566, -7.076, -6.282], [-0.004, -0.939, -6.264], [-4.564, -10.766, -5.014], [-3.042, -4.651, -5.013], [-1.526, -10.766, -5.014], [-0.003, -4.651, -5.013], [-4.557, -7.505, -4.484], [-3.038, -1.377, -4.484], [-1.519, -7.505, -4.484], [0.0, -1.377, -4.484], [-4.557, -2.371, -4.196], [-3.038, -8.498, -4.196], [-1.519, -2.371, -4.196], [0.0, -8.498, -4.196], [-4.557, -4.28, -3.866], [-3.038, -10.408, -3.866], [-1.519, -4.28, -3.866], [0.0, -10.408, -3.866], [-4.557, -6.171, -3.178], [-3.038, -0.043, -3.178], [-1.519, -6.171, -3.178], [0.0, -0.043, -3.178], [-4.557, -10.242, -2.462], [-3.038, -4.115, -2.462], [-1.519, -10.242, -2.462], [0.0, -4.115, -2.462], [-4.557, -12.133, -1.775], [-3.038, -6.005, -1.775], [-1.519, -12.133, -1.775], [0.0, -6.005, -1.775], [-4.557, -1.787, -1.445], [-3.038, -7.915, -1.445], [-1.519, -1.787, -1.445], [0.0, -7.915, -1.445], [-4.557, -8.908, -1.156], [-3.038, -2.78, -1.156], [-1.519, -8.908, -1.156], [0.0, -2.78, -1.156], [-4.557, -5.652, -0.616], [-3.038, -11.78, -0.616], [-1.519, -5.652, -0.616], [0.0, -11.78, -0.616], [-4.557, -9.376, 0.616], [-3.038, -3.248, 0.616], [-1.519, -9.376, 0.616], [0.0, -3.248, 0.616], [-4.557, -6.119, 1.156], [-3.038, -12.247, 1.156], [-1.519, -6.119, 1.156], [0.0, -12.247, 1.156], [-4.557, -0.985, 1.445], [-3.038, -7.113, 1.445], [-1.519, -0.985, 1.445], [0.0, -7.113, 1.445], [-4.557, -2.894, 1.775], [-3.038, -9.022, 1.775], [-1.519, -2.894, 1.775], [0.0, -9.022, 1.775], [-4.557, -4.785, 2.462], [-3.038, -10.913, 2.462], [-1.519, -4.785, 2.462], [0.0, -10.913, 2.462], [-4.557, -8.857, 3.178], [-3.038, -2.729, 3.178], [-1.519, -8.857, 3.178], [0.0, -2.729, 3.178], [-4.557, -10.747, 3.866], [-3.038, -4.619, 3.866], [-1.519, -10.747, 3.866], [0.0, -4.619, 3.866], [-4.557, -0.401, 4.196], [-3.038, -6.529, 4.196], [-1.519, -0.401, 4.196], [0.0, -6.529, 4.196], [-4.557, -7.522, 4.484], [-3.038, -1.394, 4.484], [-1.519, -7.522, 4.484], [0.0, -1.394, 4.484], [-4.565, -4.258, 5.013], [-3.041, -10.378, 5.013], [-1.526, -4.258, 5.013], [-0.003, -10.378, 5.013], [-4.609, -7.95, 6.279], [-3.038, -1.83, 6.268], [-1.57, -7.95, 6.279], [-0.0, -1.83, 6.268], [-4.598, -4.756, 6.766], [-3.056, -10.863, 6.772], [-1.559, -4.756, 6.766], [-6.095, -10.863, 6.772], [-4.575, -11.829, 7.075], [-1.537, -11.829, 7.075], [-3.08, -5.712, 7.092], [-0.042, -5.712, 7.092], [-4.56, -1.46, 7.44], [-1.522, -1.46, 7.44], [-0.065, -7.598, 7.464], [-3.103, -7.598, 7.463], [-3.153, -9.53, 8.075], [-4.545, -3.406, 8.051], [-1.507, -3.407, 8.051], [-0.114, -9.53, 8.074], [-3.07, -1.352, 8.838], [-6.106, -1.351, 8.838], [-1.603, -7.484, 8.882], [-4.64, -7.485, 8.882], [-2.997, -3.302, 9.347], [-6.035, -3.302, 9.347], [-4.751, -9.436, 9.398], [-1.712, -9.436, 9.398], [-1.755, -11.294, 9.82], [-4.793, -11.294, 9.82], [-5.956, -5.129, 9.842], [-2.918, -5.13, 9.841], [-3.274, -0.05, 10.308], [-0.236, -0.049, 10.308], [-1.393, -6.165, 10.342], [-4.431, -6.165, 10.342], [-4.486, -2.89, 10.56], [-1.448, -2.89, 10.56], [-0.271, -9.132, 10.627], [-3.309, -9.132, 10.627], [-4.47, -2.395, 11.791], [-1.432, -2.395, 11.791], [-0.39, -8.721, 11.902], [-3.428, -8.721, 11.901], [-5.256, -5.155, 12.766], [-5.168, -11.293, 12.747], [-2.13, -11.293, 12.747], [-2.218, -5.155, 12.766], [-3.633, -0.584, 12.834], [-0.595, -0.584, 12.834], [-0.761, -6.696, 12.849], [-3.799, -6.696, 12.849], [-5.167, -9.249, 13.522], [-2.128, -9.249, 13.522], [-5.212, -3.133, 13.59], [-2.174, -3.133, 13.59], [-3.714, -4.621, 13.56], [-0.675, -4.621, 13.56], [-0.618, -10.773, 13.576], [-3.657, -10.773, 13.576], [-5.248, -7.15, 14.39], [-2.21, -7.15, 14.39], [-5.204, -1.023, 14.404], [-2.166, -1.023, 14.404], [-3.691, -12.214, 14.952], [-0.653, -12.214, 14.952], [-0.669, -6.086, 14.95], [-3.707, -6.086, 14.95], [-5.194, -8.543, 15.624], [-5.242, -2.403, 15.646], [-2.155, -8.543, 15.624], [-2.203, -2.403, 15.646], [-3.748, -4.01, 15.898], [-3.643, -10.148, 15.9], [-0.71, -4.01, 15.898], [-0.605, -10.148, 15.9], [-5.188, -6.554, 16.493], [-5.252, -0.414, 16.501], [-2.15, -6.554, 16.493], [-2.214, -0.414, 16.501], [-3.686, -8.14, 16.731], [-3.718, -2.003, 16.747], [-0.648, -8.14, 16.731], [-0.68, -2.003, 16.747], [-5.252, -4.472, 17.441], [-5.188, -10.599, 17.443], [-2.214, -4.472, 17.441], [-2.15, -10.599, 17.443], [-3.733, -3.417, 17.966], [-3.673, -9.552, 17.968], [-0.695, -3.417, 17.966], [-0.635, -9.552, 17.968], [-5.24, -5.89, 18.661], [-5.215, -12.007, 18.681], [-2.201, -5.89, 18.661], [-2.177, -12.007, 18.681], [-3.684, -1.339, 18.917], [-3.738, -7.481, 18.909], [-0.646, -1.339, 18.917], [-0.7, -7.481, 18.909], [-5.265, -3.882, 19.507], [-5.176, -9.999, 19.511], [-2.227, -3.882, 19.507], [-2.138, -9.999, 19.511], [-3.727, -5.491, 19.759], [-3.686, -11.605, 19.79], [-0.689, -5.491, 19.759], [-0.648, -11.605, 19.79]]}}, {"contact_face": "(011)", "contact_strains_percent": [5.7, -1.3], "area_angstrom2": 74.5, "formula": "B64Ga64O96Os32", "electron_barrier_eV": 0.81, "hole_barrier_eV": 3.37, "interface_energy_J_per_m2": 1.42, "k_mesh": [4, 2, 1], "largest_force_eV_per_angstrom": 0.097, "relaxation_settled": true, "thickest_mixed_layer_angstrom": 0.0, "contact_atoms": 96, "contact_atoms_over_3.6_angstrom_from_the_semiconductors": 56, "structure_from_the_learned_potential": {"lattice_angstrom": [[-6.077, 0.0, 0.0], [0.0, -12.256, 0.0], [1.527, -2.169, 35.47]], "species": ["B", "B", "B", "B", "B", "B", "B", "B", "B", "B", "B", "B", "Os", "Os", "Os", "Os", "Os", "Os", "Os", "Os", "B", "B", "B", "B", "B", "B", "B", "B", "O", "O", "O", "O", "Ga", "Ga", "Ga", "Ga", "O", "O", "O", "O", "Ga", "Ga", "Ga", "Ga", "O", "O", "O", "O", "O", "O", "O", "O", "Ga", "Ga", "Ga", "Ga", "O", "O", "O", "O", "Ga", "Ga", "Ga", "Ga", "O", "O", "O", "O", "O", "O", "O", "O", "Ga", "Ga", "Ga", "Ga", "O", "O", "O", "O", "Ga", "Ga", "Ga", "Ga", "O", "O", "O", "O", "O", "O", "O", "O", "Ga", "Ga", "Ga", "Ga", "O", "O", "O", "O", "Ga", "Ga", "Ga", "Ga", "O", "O", "O", "O", "O", "O", "O", "O", "Ga", "Ga", "Ga", "Ga", "O", "O", "O", "O", "Ga", "Ga", "Ga", "Ga", "O", "O", "O", "O", "O", "O", "O", "O", "Ga", "Ga", "Ga", "Ga", "O", "O", "O", "O", "Ga", "Ga", "Ga", "Ga", "O", "O", "O", "O", "O", "O", "O", "O", "Ga", "Ga", "Ga", "Ga", "O", "O", "O", "O", "Ga", "Ga", "Ga", "Ga", "O", "O", "O", "O", "O", "O", "O", "O", "Ga", "Ga", "Ga", "Ga", "O", "O", "O", "O", "Ga", "Ga", "Ga", "Ga", "O", "O", "O", "O", "B", "B", "B", "B", "B", "B", "B", "B", "Os", "Os", "Os", "Os", "Os", "Os", "Os", "Os", "B", "B", "B", "B", "B", "B", "B", "B", "B", "B", "B", "B", "B", "B", "B", "B", "Os", "Os", "Os", "Os", "Os", "Os", "Os", "Os", "B", "B", "B", "B", "B", "B", "B", "B", "B", "B", "B", "B", "B", "B", "B", "B", "Os", "Os", "Os", "Os", "Os", "Os", "Os", "Os", "B", "B", "B", "B"], "cartesian_positions_angstrom": [[-2.269, -8.582, -14.975], [-5.307, -8.582, -14.975], [-5.329, -2.454, -14.975], [-2.291, -2.454, -14.975], [-0.714, -9.645, -14.416], [-3.752, -9.645, -14.416], [-0.807, -3.518, -14.415], [-3.845, -3.518, -14.415], [-2.322, -7.156, -13.665], [-5.361, -7.156, -13.665], [-5.276, -1.027, -13.665], [-2.238, -1.027, -13.665], [-0.659, -11.712, -13.508], [-3.697, -11.712, -13.508], [-0.861, -5.584, -13.506], [-3.899, -5.584, -13.506], [-5.38, -3.028, -12.879], [-2.342, -3.028, -12.879], [-2.217, -9.158, -12.879], [-5.255, -9.158, -12.879], [-3.781, -1.499, -12.761], [-0.743, -1.499, -12.761], [-0.78, -7.627, -12.76], [-3.818, -7.627, -12.76], [-5.531, -5.3, -11.946], [-2.064, -11.421, -11.946], [-5.102, -11.42, -11.945], [-2.493, -5.3, -11.946], [-1.896, -11.879, -10.691], [-4.935, -11.878, -10.69], [-5.7, -5.755, -10.69], [-2.661, -5.754, -10.689], [-4.833, -8.898, -10.282], [-1.795, -8.898, -10.282], [-2.766, -2.768, -10.282], [-5.804, -2.769, -10.282], [-4.279, -3.698, -9.663], [-1.242, -3.698, -9.663], [-3.319, -9.825, -9.66], [-0.28, -9.825, -9.66], [-3.244, -11.701, -9.363], [-0.207, -11.701, -9.363], [-4.356, -5.574, -9.361], [-1.318, -5.573, -9.361], [-0.016, -1.375, -8.939], [-1.505, -7.504, -8.937], [-4.543, -7.504, -8.936], [-3.055, -1.375, -8.939], [-2.936, -5.504, -8.056], [-5.975, -5.504, -8.055], [-4.662, -11.633, -8.055], [-1.624, -11.633, -8.053], [-6.023, -7.426, -7.44], [-1.576, -1.298, -7.44], [-2.985, -7.426, -7.44], [-4.614, -1.298, -7.44], [-1.548, -3.175, -7.067], [-4.586, -3.175, -7.067], [-6.049, -9.303, -7.066], [-3.011, -9.303, -7.066], [-0.026, -4.146, -6.761], [-3.065, -4.147, -6.761], [-4.532, -10.275, -6.762], [-1.494, -10.274, -6.762], [-4.511, -7.069, -6.288], [-3.087, -0.941, -6.288], [-1.473, -7.068, -6.288], [-0.049, -0.941, -6.288], [-4.553, -10.791, -5.021], [-3.043, -4.663, -5.02], [-1.515, -10.791, -5.021], [-0.005, -4.663, -5.02], [-4.557, -7.505, -4.484], [-3.038, -1.377, -4.484], [-1.519, -7.505, -4.484], [0.0, -1.377, -4.484], [-4.557, -2.371, -4.196], [-3.038, -8.498, -4.196], [-1.519, -2.371, -4.196], [0.0, -8.498, -4.196], [-4.557, -4.28, -3.866], [-3.038, -10.408, -3.866], [-1.519, -4.28, -3.866], [0.0, -10.408, -3.866], [-4.557, -6.171, -3.178], [-3.038, -0.043, -3.178], [-1.519, -6.171, -3.178], [0.0, -0.043, -3.178], [-4.557, -10.242, -2.462], [-3.038, -4.115, -2.462], [-1.519, -10.242, -2.462], [0.0, -4.115, -2.462], [-4.557, -12.133, -1.775], [-3.038, -6.005, -1.775], [-1.519, -12.133, -1.775], [0.0, -6.005, -1.775], [-4.557, -1.787, -1.445], [-3.038, -7.915, -1.445], [-1.519, -1.787, -1.445], [0.0, -7.915, -1.445], [-4.557, -8.908, -1.156], [-3.038, -2.78, -1.156], [-1.519, -8.908, -1.156], [0.0, -2.78, -1.156], [-4.557, -5.652, -0.616], [-3.038, -11.78, -0.616], [-1.519, -5.652, -0.616], [0.0, -11.78, -0.616], [-4.557, -9.376, 0.616], [-3.038, -3.248, 0.616], [-1.519, -9.376, 0.616], [0.0, -3.248, 0.616], [-4.557, -6.119, 1.156], [-3.038, -12.247, 1.156], [-1.519, -6.119, 1.156], [0.0, -12.247, 1.156], [-4.557, -0.985, 1.445], [-3.038, -7.113, 1.445], [-1.519, -0.985, 1.445], [0.0, -7.113, 1.445], [-4.557, -2.894, 1.775], [-3.038, -9.022, 1.775], [-1.519, -2.894, 1.775], [0.0, -9.022, 1.775], [-4.557, -4.785, 2.462], [-3.038, -10.913, 2.462], [-1.519, -4.785, 2.462], [0.0, -10.913, 2.462], [-4.557, -8.857, 3.178], [-3.038, -2.729, 3.178], [-1.519, -8.857, 3.178], [0.0, -2.729, 3.178], [-4.557, -10.747, 3.866], [-3.038, -4.619, 3.866], [-1.519, -10.747, 3.866], [0.0, -4.619, 3.866], [-4.557, -0.401, 4.196], [-3.038, -6.529, 4.196], [-1.519, -0.401, 4.196], [0.0, -6.529, 4.196], [-4.557, -7.522, 4.484], [-3.038, -1.394, 4.484], [-1.519, -7.522, 4.484], [0.0, -1.394, 4.484], [-4.552, -4.235, 5.021], [-3.042, -10.364, 5.022], [-1.514, -4.236, 5.022], [-0.004, -10.364, 5.022], [-4.51, -7.958, 6.288], [-3.085, -1.829, 6.289], [-1.472, -7.958, 6.288], [-0.046, -1.83, 6.288], [-0.023, -10.882, 6.762], [-3.061, -10.881, 6.762], [-4.53, -4.753, 6.762], [-1.492, -4.752, 6.762], [-1.544, -11.852, 7.069], [-3.009, -5.724, 7.066], [-6.048, -5.724, 7.066], [-4.582, -11.852, 7.069], [-1.573, -1.474, 7.44], [-2.984, -7.601, 7.44], [-6.022, -7.602, 7.44], [-4.612, -1.474, 7.44], [-4.659, -3.395, 8.055], [-2.935, -9.523, 8.055], [-5.973, -9.524, 8.055], [-1.621, -3.395, 8.056], [-4.541, -7.524, 8.936], [-1.503, -7.524, 8.936], [-0.015, -1.396, 8.938], [-3.052, -1.397, 8.937], [-1.314, -9.454, 9.36], [-4.352, -9.454, 9.361], [-3.241, -3.327, 9.362], [-0.203, -3.327, 9.362], [-3.31, -5.202, 9.666], [-0.272, -5.202, 9.667], [-4.28, -11.33, 9.668], [-1.242, -11.329, 9.668], [-2.767, -0.004, 10.281], [-5.805, -0.004, 10.281], [-1.786, -6.132, 10.281], [-4.824, -6.132, 10.281], [-1.893, -3.144, 10.688], [-2.656, -9.268, 10.689], [-5.695, -9.268, 10.69], [-4.931, -3.144, 10.688], [-2.055, -3.589, 11.946], [-2.486, -9.712, 11.947], [-5.524, -9.712, 11.947], [-5.093, -3.589, 11.947], [-3.816, -7.398, 12.76], [-3.774, -1.272, 12.76], [-0.778, -7.398, 12.76], [-0.735, -1.272, 12.76], [-5.372, -12.0, 12.878], [-2.334, -12.0, 12.878], [-5.253, -5.87, 12.879], [-2.214, -5.87, 12.879], [-3.896, -9.442, 13.503], [-0.858, -9.442, 13.503], [-0.653, -3.314, 13.505], [-3.691, -3.314, 13.505], [-5.357, -7.866, 13.666], [-5.268, -1.738, 13.666], [-2.23, -1.738, 13.666], [-2.318, -7.866, 13.666], [-0.801, -11.503, 14.415], [-3.839, -11.503, 14.415], [-0.71, -5.376, 14.416], [-3.749, -5.376, 14.416], [-5.324, -0.308, 14.975], [-2.286, -0.308, 14.975], [-5.302, -6.436, 14.976], [-2.264, -6.436, 14.976], [-0.727, -3.98, 15.645], [-0.784, -10.107, 15.645], [-3.766, -3.98, 15.645], [-3.822, -10.107, 15.645], [-2.31, -8.518, 15.93], [-2.235, -2.39, 15.93], [-5.348, -8.518, 15.93], [-5.274, -2.39, 15.93], [-0.739, -5.98, 16.514], [-0.772, -12.107, 16.513], [-3.777, -5.98, 16.514], [-3.81, -12.107, 16.513], [-2.253, -4.392, 16.767], [-2.294, -10.52, 16.767], [-5.292, -4.392, 16.767], [-5.332, -10.52, 16.767], [-0.785, -8.066, 17.464], [-0.722, -1.937, 17.464], [-3.823, -8.066, 17.464], [-3.76, -1.937, 17.464], [-2.303, -9.125, 18.004], [-2.242, -2.997, 18.004], [-5.342, -9.125, 18.004], [-5.28, -2.997, 18.004], [-0.773, -6.673, 18.703], [-0.734, -0.545, 18.703], [-3.812, -6.673, 18.703], [-3.773, -0.545, 18.703], [-2.255, -11.212, 18.959], [-2.288, -5.084, 18.959], [-5.293, -11.212, 18.959], [-5.326, -5.084, 18.959], [-0.789, -8.676, 19.538], [-0.715, -2.548, 19.538], [-3.828, -8.676, 19.538], [-3.754, -2.548, 19.538], [-2.299, -7.086, 19.824], [-2.243, -0.958, 19.823], [-5.337, -7.086, 19.824], [-5.281, -0.958, 19.823]]}, "structure_relaxed_in_r2scan": {"lattice_angstrom": [[-6.077, 0.0, 0.0], [0.0, -12.256, 0.0], [1.523, -2.164, 35.403]], "species": ["B", "B", "B", "B", "B", "B", "B", "B", "B", "B", "B", "B", "Os", "Os", "Os", "Os", "Os", "Os", "Os", "Os", "B", "B", "B", "B", "B", "B", "B", "B", "O", "O", "O", "O", "Ga", "Ga", "Ga", "Ga", "O", "O", "O", "O", "Ga", "Ga", "Ga", "Ga", "O", "O", "O", "O", "O", "O", "O", "O", "Ga", "Ga", "Ga", "Ga", "O", "O", "O", "O", "Ga", "Ga", "Ga", "Ga", "O", "O", "O", "O", "O", "O", "O", "O", "Ga", "Ga", "Ga", "Ga", "O", "O", "O", "O", "Ga", "Ga", "Ga", "Ga", "O", "O", "O", "O", "O", "O", "O", "O", "Ga", "Ga", "Ga", "Ga", "O", "O", "O", "O", "Ga", "Ga", "Ga", "Ga", "O", "O", "O", "O", "O", "O", "O", "O", "Ga", "Ga", "Ga", "Ga", "O", "O", "O", "O", "Ga", "Ga", "Ga", "Ga", "O", "O", "O", "O", "O", "O", "O", "O", "Ga", "Ga", "Ga", "Ga", "O", "O", "O", "O", "Ga", "Ga", "Ga", "Ga", "O", "O", "O", "O", "O", "O", "O", "O", "Ga", "Ga", "Ga", "Ga", "O", "O", "O", "O", "Ga", "Ga", "Ga", "Ga", "O", "O", "O", "O", "O", "O", "O", "O", "Ga", "Ga", "Ga", "Ga", "O", "O", "O", "O", "Ga", "Ga", "Ga", "Ga", "O", "O", "O", "O", "B", "B", "B", "B", "B", "B", "B", "B", "Os", "Os", "Os", "Os", "Os", "Os", "Os", "Os", "B", "B", "B", "B", "B", "B", "B", "B", "B", "B", "B", "B", "B", "B", "B", "B", "Os", "Os", "Os", "Os", "Os", "Os", "Os", "Os", "B", "B", "B", "B", "B", "B", "B", "B", "B", "B", "B", "B", "B", "B", "B", "B", "Os", "Os", "Os", "Os", "Os", "Os", "Os", "Os", "B", "B", "B", "B"], "cartesian_positions_angstrom": [[-2.278, -8.577, -14.949], [-5.316, -8.577, -14.949], [-5.319, -2.449, -14.949], [-2.281, -2.449, -14.949], [-0.709, -9.63, -14.39], [-3.747, -9.63, -14.39], [-0.812, -3.502, -14.39], [-3.85, -3.502, -14.39], [-2.32, -7.122, -13.589], [-5.359, -7.122, -13.589], [-5.277, -0.994, -13.589], [-2.239, -0.994, -13.589], [-0.666, -11.71, -13.517], [-3.704, -11.71, -13.517], [-0.855, -5.582, -13.517], [-3.893, -5.582, -13.517], [-5.382, -3.029, -12.856], [-2.343, -3.029, -12.856], [-2.216, -9.157, -12.856], [-5.254, -9.157, -12.856], [-3.779, -1.515, -12.734], [-0.74, -1.515, -12.734], [-0.78, -7.643, -12.734], [-3.819, -7.643, -12.734], [-5.57, -5.257, -11.934], [-2.027, -11.385, -11.934], [-5.065, -11.385, -11.934], [-2.532, -5.257, -11.934], [-1.872, -11.881, -10.687], [-4.911, -11.882, -10.687], [-5.724, -5.753, -10.686], [-2.686, -5.753, -10.687], [-4.796, -8.908, -10.274], [-1.758, -8.908, -10.274], [-2.801, -2.781, -10.274], [-5.839, -2.781, -10.275], [-4.31, -3.696, -9.642], [-1.271, -3.696, -9.642], [-3.287, -9.823, -9.641], [-0.249, -9.824, -9.642], [-3.236, -11.698, -9.367], [-0.197, -11.698, -9.366], [-4.361, -5.57, -9.366], [-1.323, -5.57, -9.366], [-0.035, -1.371, -8.912], [-1.486, -7.499, -8.912], [-4.524, -7.499, -8.912], [-3.073, -1.371, -8.912], [-2.938, -5.496, -8.048], [-5.976, -5.496, -8.049], [-4.658, -11.623, -8.049], [-1.62, -11.623, -8.049], [-6.027, -7.415, -7.445], [-1.569, -1.286, -7.445], [-2.989, -7.415, -7.445], [-4.607, -1.287, -7.445], [-1.547, -3.16, -7.035], [-4.586, -3.16, -7.036], [-6.049, -9.289, -7.036], [-3.01, -9.289, -7.036], [-0.026, -4.138, -6.765], [-3.064, -4.138, -6.765], [-4.532, -10.266, -6.765], [-1.493, -10.267, -6.765], [-4.516, -7.064, -6.276], [-3.08, -0.937, -6.276], [-1.478, -7.064, -6.276], [-0.042, -0.937, -6.276], [-4.553, -10.777, -5.013], [-3.043, -4.649, -5.014], [-1.514, -10.777, -5.014], [-0.005, -4.649, -5.014], [-4.557, -7.505, -4.484], [-3.038, -1.377, -4.484], [-1.519, -7.505, -4.484], [0.0, -1.377, -4.484], [-4.557, -2.371, -4.196], [-3.038, -8.498, -4.196], [-1.519, -2.371, -4.196], [0.0, -8.498, -4.196], [-4.557, -4.28, -3.866], [-3.038, -10.408, -3.866], [-1.519, -4.28, -3.866], [0.0, -10.408, -3.866], [-4.557, -6.171, -3.178], [-3.038, -0.043, -3.178], [-1.519, -6.171, -3.178], [0.0, -0.043, -3.178], [-4.557, -10.242, -2.462], [-3.038, -4.115, -2.462], [-1.519, -10.242, -2.462], [0.0, -4.115, -2.462], [-4.557, -12.133, -1.775], [-3.038, -6.005, -1.775], [-1.519, -12.133, -1.775], [0.0, -6.005, -1.775], [-4.557, -1.787, -1.445], [-3.038, -7.915, -1.445], [-1.519, -1.787, -1.445], [0.0, -7.915, -1.445], [-4.557, -8.908, -1.156], [-3.038, -2.78, -1.156], [-1.519, -8.908, -1.156], [0.0, -2.78, -1.156], [-4.557, -5.652, -0.616], [-3.038, -11.78, -0.616], [-1.519, -5.652, -0.616], [0.0, -11.78, -0.616], [-4.557, -9.376, 0.616], [-3.038, -3.248, 0.616], [-1.519, -9.376, 0.616], [0.0, -3.248, 0.616], [-4.557, -6.119, 1.156], [-3.038, -12.247, 1.156], [-1.519, -6.119, 1.156], [0.0, -12.247, 1.156], [-4.557, -0.985, 1.445], [-3.038, -7.113, 1.445], [-1.519, -0.985, 1.445], [0.0, -7.113, 1.445], [-4.557, -2.894, 1.775], [-3.038, -9.022, 1.775], [-1.519, -2.894, 1.775], [0.0, -9.022, 1.775], [-4.557, -4.785, 2.462], [-3.038, -10.913, 2.462], [-1.519, -4.785, 2.462], [0.0, -10.913, 2.462], [-4.557, -8.857, 3.178], [-3.038, -2.729, 3.178], [-1.519, -8.857, 3.178], [0.0, -2.729, 3.178], [-4.557, -10.747, 3.866], [-3.038, -4.619, 3.866], [-1.519, -10.747, 3.866], [0.0, -4.619, 3.866], [-4.557, -0.401, 4.196], [-3.038, -6.529, 4.196], [-1.519, -0.401, 4.196], [0.0, -6.529, 4.196], [-4.557, -7.522, 4.484], [-3.038, -1.394, 4.484], [-1.519, -7.522, 4.484], [0.0, -1.394, 4.484], [-4.553, -4.25, 5.014], [-3.043, -10.378, 5.013], [-1.514, -4.25, 5.014], [-0.005, -10.378, 5.013], [-4.515, -7.962, 6.277], [-3.079, -1.835, 6.277], [-1.477, -7.962, 6.277], [-0.041, -1.835, 6.277], [-0.025, -10.887, 6.766], [-3.063, -10.887, 6.766], [-4.531, -4.76, 6.766], [-1.493, -4.76, 6.766], [-1.546, -11.865, 7.037], [-3.01, -5.738, 7.036], [-6.048, -5.738, 7.036], [-4.585, -11.865, 7.036], [-1.568, -1.483, 7.445], [-2.988, -7.612, 7.446], [-6.026, -7.612, 7.446], [-4.606, -1.483, 7.445], [-4.657, -3.402, 8.049], [-2.936, -9.531, 8.049], [-5.975, -9.531, 8.049], [-1.619, -3.402, 8.049], [-4.521, -7.526, 8.913], [-1.483, -7.527, 8.913], [-0.033, -1.4, 8.912], [-3.071, -1.4, 8.912], [-1.321, -9.455, 9.367], [-4.359, -9.455, 9.367], [-3.234, -3.328, 9.367], [-0.196, -3.328, 9.367], [-3.285, -5.202, 9.644], [-0.246, -5.202, 9.644], [-4.308, -11.33, 9.644], [-1.269, -11.33, 9.643], [-2.798, 0.011, 10.276], [-5.837, 0.011, 10.276], [-1.755, -6.117, 10.276], [-4.794, -6.117, 10.276], [-1.87, -3.145, 10.688], [-2.683, -9.273, 10.688], [-5.722, -9.273, 10.688], [-4.909, -3.145, 10.688], [-2.024, -3.64, 11.936], [-2.529, -9.768, 11.936], [-5.567, -9.768, 11.936], [-5.062, -3.64, 11.936], [-3.816, -7.383, 12.736], [-3.775, -1.255, 12.736], [-0.777, -7.383, 12.736], [-0.737, -1.255, 12.736], [-5.378, -11.997, 12.858], [-2.34, -11.997, 12.858], [-5.251, -5.869, 12.859], [-2.213, -5.869, 12.859], [-3.89, -9.444, 13.518], [-0.852, -9.444, 13.518], [-0.663, -3.316, 13.518], [-3.701, -3.316, 13.518], [-5.355, -7.904, 13.592], [-5.274, -1.776, 13.592], [-2.236, -1.776, 13.592], [-2.317, -7.904, 13.592], [-0.809, -11.523, 14.392], [-3.847, -11.523, 14.392], [-0.706, -5.395, 14.393], [-3.744, -5.395, 14.393], [-5.316, -0.32, 14.952], [-2.278, -0.32, 14.952], [-5.313, -6.448, 14.952], [-2.275, -6.448, 14.952], [-0.732, -3.998, 15.627], [-0.782, -10.126, 15.627], [-3.77, -3.998, 15.627], [-3.82, -10.126, 15.627], [-2.313, -8.521, 15.899], [-2.238, -2.393, 15.899], [-5.352, -8.521, 15.899], [-5.277, -2.393, 15.899], [-0.754, -5.986, 16.5], [-0.76, -12.114, 16.5], [-3.792, -5.986, 16.5], [-3.798, -12.114, 16.5], [-2.262, -4.399, 16.736], [-2.29, -10.527, 16.736], [-5.3, -4.399, 16.736], [-5.328, -10.527, 16.736], [-0.787, -8.07, 17.438], [-0.727, -1.943, 17.438], [-3.825, -8.07, 17.438], [-3.765, -1.943, 17.438], [-2.306, -9.119, 17.968], [-2.246, -2.991, 17.968], [-5.344, -9.119, 17.968], [-5.284, -2.991, 17.968], [-0.771, -6.663, 18.669], [-0.743, -0.535, 18.669], [-3.809, -6.663, 18.669], [-3.781, -0.535, 18.669], [-2.273, -11.203, 18.905], [-2.279, -5.075, 18.905], [-5.311, -11.203, 18.905], [-5.317, -5.075, 18.905], [-0.794, -8.669, 19.506], [-0.719, -2.541, 19.506], [-3.833, -8.669, 19.506], [-3.757, -2.541, 19.506], [-2.301, -7.064, 19.778], [-2.251, -0.936, 19.778], [-5.339, -7.064, 19.778], [-5.289, -0.936, 19.778]]}}], "notes_on_the_results": {"notes": ["the valence edge is the highest level on the k-mesh, without spin–orbit coupling, so the gap and the hole barrier may be a little over this method's converged values"]}, "run_times": ["structure search with the learned potential PET-MAD, 6 runs (136 to 263 atoms): 847 to 1,693 s each on 16 vCPUs (AMD EPYC).", "r²SCAN relaxation, 2 runs (256 atoms): 810 to 1,593 s each on 16 vCPUs (Intel Xeon).", "r²SCAN single point (256 atoms): 1,587 s on 16 vCPUs (Intel Xeon).", "r²SCAN single point (256 atoms): 234 s on 16 vCPUs (Intel Xeon)."]}